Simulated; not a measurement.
{"guest": "Ge", "face": "tetragonal MoSi₂(112)", "about": "Ge in place of Mo, from the face inwards. That bears on whether it gathers at the face of a growing film of MoSi2, or is buried in it. The face was cut from the crystal with a = 3.22, c = 7.87 Å, with Si outermost. Its outer atoms shift off their symmetric places, in patterns that lie within 0.02 eV a cell of one another.", "method": "Plane-wave PAW DFT in VASP 6.6.1, with its usual datasets at 450 eV. rev-vdW-DF2 made the structures, from the proposals of the learned potential PET-MAD. RPBE, BEEF-vdW and r²SCAN+rVV10 are single points on those, with all lengths scaled to each one's own lattice. The face is an ideal one, in a small cell with no other defect, and energies are electronic unless they say otherwise. The slab is Mo20Si48, 10.3 Å thick with its lowest 20 atoms held, in a cell of 0.83 nm² by 24 Å. Its k-mesh is 3×2 shifted for structures and 4×4 shifted for energies, which are extrapolated from a Gaussian smearing of 0.2 eV, and have a dipole correction. The slab's runs have no spin, and each state was tested for a magnet from one start in rev-vdW-DF2. As the clean slab relaxed, an atom moved by 0.34 Å from the ideal cut. Against rev-vdW-DF2's, lengths are +0.5% in RPBE, +0.0% in BEEF-vdW, -0.5% in r²SCAN+rVV10. The guest is counted from solid Ge, and the atom that it replaces from solid Mo, which needn't be in equilibrium with this compound.", "search": "One Mo atom was replaced in each of 3 of its planes. At each site, PET-MAD relaxed 32 starts up to 1.5 Å off the site, and DFT the lowest one or two that stayed within 2.4 Å of it and left the other atoms on theirs. Any structure in which whole planes of the film had slid was set aside, even if lower, since these values are for the unfaulted film. The guest may be lower between the atoms, on top of the face, or where a neighbour has filled the site, none of which is sought here, and nor is any barrier.", "known_errors": ["Our check against measurements, mostly quoted ones, had only lone atoms in pure metals, with no halogen and only two on a lattice site. It added the interstitials' zero-point energies. For the deepest H's energy against the enthalpy of solution in the bulk, in 14 cases (H), rev-vdW-DF2 was off by a mean 0.11 eV (24% of their mean size), and by 21% in the changes between them, which met our mark. The first figure is 42% in RPBE, 52% in BEEF-vdW and 23% in r²SCAN+rVV10. For the face's state against the deepest, beside the enthalpy of segregation, in 15 cases (C, S, Si and H), rev-vdW-DF2 was off by a mean 0.29 eV (23% of their mean size), and by 56% in the changes between them, which missed our mark. The first figure is 25% in RPBE, 25% in BEEF-vdW and 30% in r²SCAN+rVV10. Those on a lattice site were off by 0.70 eV (50%) and 0.75 eV (79%), against measurements that we had marked beforehand as weak.", "In random samples, the differences between a case's states and tops moved by a mean 0.01 eV (1% of their mean size) and at most 0.10 eV, in 174 cases, with two more k-points each way in rev-vdW-DF2. Lone atoms' formation energies then moved by a mean 0.01 eV (1% of their mean size) and at most 0.14 eV, in 171 cases. The Bader charges' grid wasn't tested.", "Our DFT code, a second code with its own datasets, differed on the energies between states and tops by a mean 0.02 eV (1% of their mean size) and at most 0.14 eV, in 122 cases, and in r²SCAN+rVV10 by a mean 0.02 eV (1% of their mean size) and at most 0.15 eV, in 122 cases. It didn't repeat the formation energies.", "On lattice sites, a larger slab moved those differences in rev-vdW-DF2 by a mean 0.11 eV (13% of their mean size) and at most 0.53 eV, in 18 cases, and the formation energies by a mean 0.09 eV (5% of their mean size) and at most 0.59 eV, in 20 cases.", "Between the atoms, a larger slab moved those differences in rev-vdW-DF2 by a mean 0.08 eV (4% of their mean size) and at most 0.37 eV, in 9 cases, and the formation energies by a mean 0.05 eV (4% of their mean size) and at most 0.20 eV, in 9 cases.", "With three times the starts, on the same potential, 1 of 119 states and 1 of 15 tops were new or over 0.05 eV lower."], "sites": [{"site_under_the_outermost_atoms_Å": 1.1, "the_guest_lies": "beside or over the vacancy, rather than in it", "formation_energy_eV": {"rev-vdW-DF2": 2.61, "RPBE": 2.69, "BEEF-vdW": 2.71, "r²SCAN+rVV10": 3.06, "range": "0.45 eV, 16% of their mean size", "signs": "agree"}, "energy_over_that_at_5.0_Å_eV": {"rev-vdW-DF2": -1.78, "RPBE": -1.74, "BEEF-vdW": -1.89, "r²SCAN+rVV10": -1.99, "range": "0.25 eV, 14% of their mean size", "signs": "agree"}, "in_rev-vdW-DF2": {"move_off_the_site_Å": 2.38, "height_over_the_clean_face's_outermost_atoms_Å": 1.15, "nearest_neighbours_Å": {"Si": [2.45, 2.52, 2.64]}, "bader_charge_e": 0.06, "largest_move_of_a_film_atom_Å": 0.55, "it_and_its_neighbours_Å": "Ge 0.00 0.00 1.15; Si 1.71 -0.76 -0.42; Si -0.99 -2.08 0.15; Si -0.97 2.01 -0.26"}}, {"site_under_the_outermost_atoms_Å": 3.1, "the_guest_lies": "in the site", "formation_energy_eV": {"rev-vdW-DF2": 3.71, "RPBE": 3.8, "BEEF-vdW": 3.95, "r²SCAN+rVV10": 4.39, "range": "0.68 eV, 17% of their mean size", "signs": "agree"}, "energy_over_that_at_5.0_Å_eV": {"rev-vdW-DF2": -0.68, "RPBE": -0.63, "BEEF-vdW": -0.65, "r²SCAN+rVV10": -0.67, "range": "0.05 eV, 8% of their mean size", "signs": "agree"}, "in_rev-vdW-DF2": {"move_off_the_site_Å": 0.64, "height_over_the_clean_face's_outermost_atoms_Å": -2.44, "nearest_neighbours_Å": {"Si": [2.6, 2.66, 2.8, 2.8, 2.81, 2.81, 2.91, 2.93, 3.07], "Mo": [2.79, 2.79]}, "bader_charge_e": -0.02, "largest_move_of_a_film_atom_Å": 1.03, "it_and_its_neighbours_Å": "Ge 0.00 0.00 -2.44; Si 0.00 2.34 -1.30; Si 0.00 -2.51 -1.54; Mo 2.27 1.01 -1.15; Mo -2.27 1.00 -1.15; Si 2.48 -1.30 -2.48; Si -2.48 -1.30 -2.48; Si 2.29 1.01 -3.72; Si -2.29 1.01 -3.73; Si 0.00 0.36 0.46; Si 0.00 2.21 -4.36; Si 0.00 -2.35 -4.42"}}, {"site_under_the_outermost_atoms_Å": 5.0, "the_guest_lies": "in the site", "formation_energy_eV": {"rev-vdW-DF2": 4.39, "RPBE": 4.43, "BEEF-vdW": 4.6, "r²SCAN+rVV10": 5.06, "range": "0.67 eV, 15% of their mean size", "signs": "agree"}, "in_rev-vdW-DF2": {"move_off_the_site_Å": 0.25, "height_over_the_clean_face's_outermost_atoms_Å": -4.81, "nearest_neighbours_Å": {"Si": [2.61, 2.64, 2.71, 2.71, 2.72, 2.73, 2.73, 2.77, 2.84, 2.9], "Mo": [3.02, 3.02]}, "bader_charge_e": -0.08, "largest_move_of_a_film_atom_Å": 0.42, "it_and_its_neighbours_Å": "Ge 0.00 0.00 -4.81; Si 0.00 2.29 -3.54; Si 0.00 -0.08 -2.17; Si -2.37 -1.23 -4.32; Si 2.37 -1.23 -4.32; Si 0.00 -2.43 -3.60; Si -2.37 1.03 -5.69; Si 2.37 1.03 -5.69; Si 0.00 2.25 -6.42; Si 0.00 -0.10 -7.64; Si 0.00 -2.40 -6.45; Mo -2.24 1.03 -3.07; Mo 2.25 1.03 -3.07"}}], "doubts": ["Some of these results are doubtful; see the notes after them."], "notes_on_the_results": {"doubts": ["The state at 1.1 Å isn't the lowest that was found. A structure with the guest over 2.4 Å from the site lies 0.34 eV lower, in rev-vdW-DF2 on the structures' mesh, and such structures weren't sought for themselves."]}, "run_times": ["rev-vdW-DF2 single points on a crystal at several volumes in VASP, 3 runs (1 to 3 atoms): 353 to 756 s each on 16 vCPUs (AMD EPYC).", "RPBE single points on a crystal at several volumes in VASP, 3 runs (1 to 3 atoms): 25 to 72 s each on 16 vCPUs (AMD EPYC).", "BEEF-vdW single points on a crystal at several volumes in VASP, 3 runs (1 to 3 atoms): 414 to 454 s each on 16 vCPUs (AMD EPYC).", "r²SCAN+rVV10 single points on a crystal at several volumes in VASP, 3 runs (1 to 3 atoms): 94 to 568 s each on 16 vCPUs (AMD EPYC).", "a search with the learned potential PET-MAD, 4 runs (68 atoms): 61 to 95 s each on 16 vCPUs (AMD EPYC).", "rev-vdW-DF2 relaxation of a slab in VASP, with the learned potential PET-MAD choosing the steps, 8 runs (68 atoms): 575 to 2,936 s each on 16 vCPUs (AMD EPYC, Intel Xeon).", "rev-vdW-DF2 single point on a slab in VASP, with Bader's charges by critic2, 5 runs (68 atoms): 591 to 892 s each on 16 vCPUs (AMD EPYC).", "RPBE, BEEF-vdW and r²SCAN+rVV10 single points on a slab in VASP, 4 runs (68 atoms): 1,785 to 3,783 s each on 16 vCPUs (AMD EPYC, Intel Xeon).", "rev-vdW-DF2 test for spin in VASP, 4 runs (68 atoms): 1,007 to 1,174 s each on 16 vCPUs (AMD EPYC)."]}